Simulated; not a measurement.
{"formula": "Mo2Mn4Ga3C3", "space_group": "C2/c", "property": "relaxed structure and formation energy", "method": {"name": "r²SCAN", "program": "dft", "known_error": "On magnetic metals in our tests, it missed measured formation enthalpies by 0.08 eV per atom and volumes by 2% on average. Its competing phases and elements may have used any of our builds. Put on one zero, their energies agreed within 0.13 meV per atom in nine of ten, but about one magnetic run in fifty ended in another state."}, "notes": ["A learned potential took the relaxation's first steps, and DFT finished it. No distortion of lower symmetry was looked for, except any that an order of spins or orbitals brings, so the crystal may be unstable against one.", "The hull is built from a list of measured and predicted phases of these elements, in the same method. Most of those were relaxed by a learned potential and then loosely by DFT, which in a few left the potential's cell as it was.", "In our tests the cohesive energies of 22 transition metals missed by 0.4 eV per atom on average, and a compound carries its elements' errors in proportion.", "The states at the Fermi level are averaged over about 0.1 eV.", "A label such as Mn1 counts that element's sites, in the structure's order.", "Our list of phases has no other structure of this formula, so none was compared.", "r²SCAN can give a metal moments that are too large, or that the real one lacks, and can choose the wrong order."], "structure": {"cell": {"a": 8.944, "b": 5.17, "c": 13.129, "beta": 103.26}, "sites": [["Mo", "8f", 0.0563, 0.0857, 0.9128], ["Mn", "8f", 0.1119, 0.4188, 0.0887], ["Mn", "8f", 0.2193, 0.4139, 0.4113], ["Ga", "4e", 0, 0.5669, 0.25], ["Ga", "8f", 0.175, 0.0911, 0.2499], ["C", "4c", 0.25, 0.25, 0], ["C", "8f", 0.0847, 0.2534, 0.5002]], "relaxed_in": "r²SCAN", "before_relaxation": {"source": "a calculated one from the Open Quantum Materials Database", "space_group": "C2/c", "cell": {"a": 8.783, "b": 5.113, "c": 12.954, "beta": 102.84}, "sites": [["Mo", "8f", 0.0526, 0.0833, 0.9056], ["Mn", "8f", 0.1103, 0.4162, 0.0838], ["Mn", "8f", 0.2226, 0.4176, 0.4165], ["Ga", "4e", 0, 0.5425, 0.25], ["Ga", "8f", 0.1875, 0.1074, 0.2501], ["C", "4c", 0.25, 0.25, 0], ["C", "8f", 0.0858, 0.2571, 0.5]]}}, "values": {"formation_energy_eV_per_atom": -0.144, "energy_above_hull_meV_per_atom": 45, "cohesive_energy_eV_per_atom": 4.77, "band_gap_eV": 0.0, "states_at_fermi_level_per_eV_per_atom": 0.37, "unenhanced_sommerfeld_coefficient_mJ_per_K2_per_mol_of_atoms": 0.87, "density_g_per_cm3": 7.38, "volume_Å3_per_atom": 12.31, "magnetic_order": "ferromagnetic", "kind_of_order_is_decided_in_this_method": true, "net_moment_μB_per_formula_unit": 11.58, "dimensions_of_bonding": 3, "is_polar": false, "nearest_neighbours_Å": {"Mo–C": 2.03, "Mn–C": 2.04, "Mn–Ga": 2.65}, "neighbours": {"Mo": "3 C (1 at 2.03 and 2 at 2.08 Å), 3 Ga (2 at 2.75 and 1 at 2.77 Å), 8 Mn (2 at 2.83, 4 at 2.97 and 2 at 3.01 Å) and 1 Mo at 2.85 Å", "Mn1 and Mn2": "3 C at 2.04 to 2.07 Å, 3 Ga at 2.65 to 2.67 Å, 5 Mn at 2.83 to 3.02 Å and 4 Mo at 2.83 to 3.01 Å", "Ga1 and Ga2": "4 Mn at 2.65 to 2.67 Å, 2 Mo at 2.75 to 2.77 Å and 6 Ga at 2.91 to 3.13 Å", "C1": "2 Mo at 2.03 Å and 4 Mn at 2.07 Å [CMo₂Mn₄ octahedron, angles 87 to 93°]", "C2": "4 Mn (2 at 2.04 and 2 at 2.06 Å) and 2 Mo at 2.08 Å [CMn₄Mo₂ octahedron, angles 86 to 93°]"}, "lowest_mixture_of_other_formulas": [{"formula": "MoC", "space_group": "P-6m2", "share_of_atoms": 0.333, "formation_energy_eV_per_atom": -0.159, "structure_is_from": "the Materials Project"}, {"formula": "MnGa", "space_group": "P4/mmm", "share_of_atoms": 0.333, "formation_energy_eV_per_atom": -0.236, "structure_is_from": "the Materials Project"}, {"formula": "Mn2GaC", "space_group": "P6_3/mmc", "share_of_atoms": 0.333, "formation_energy_eV_per_atom": -0.173, "structure_is_by_analogy": true}], "energy_above_that_mixture_meV_per_atom": 45}, "notes_on_the_results": {"notes": ["Through its 3 C, Mo shares edges with 1 Mo and 2 Mn, and corners with 1 Mo (Mo–C–Mo 180°) and 8 Mn. Through its 3 C, each Mn shares edges with 1 Mo and 2 Mn, and corners with 4 Mo and 5 Mn (Mn–C–Mn 93 to 180°). That count leaves out Ga.", "The formation energy is relative to bcc Mo, antiferromagnetic δ-Mn (lower in r²SCAN than its usual form), α-Ga and graphite."]}, "run_times": {"relaxation_and_ground_state": ["The learned potential PET-OMat, first guess at the structure, which DFT may not use (24 atoms): 9 s on 4 vCPUs (Intel Xeon).", "r²SCAN single point, 2 runs (24 atoms, 36 k-points, spin-polarised): 39 to 61 s each on 4 vCPUs (Intel Xeon).", "r²SCAN single point, 21 runs: from 8 s (24 atoms, 120 k-points, light settings) to 2.1 min (24 atoms, 300 k-points, spin-polarised) on 16 vCPUs, summing to 16 min.", "r²SCAN relaxation, 6 runs: from 43 s (24 atoms, 147 k-points, 7 steps) to 2.8 min (48 atoms, 72 k-points, spin-polarised, 7 steps) on 16 vCPUs, summing to 9.3 min.", "r²SCAN single point with band energies (24 atoms, 300 k-points, bands at 201 k-points, spin-polarised): 1.8 min on 16 vCPUs (Intel Xeon).", "Together these used 7.3 vCPU-hours."]}}